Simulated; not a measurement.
{"formula": "Mo3Cr5", "space_group": "Cmmm", "property": "orbital make-up of the electronic states", "method": {"name": "r²SCAN, with Löwdin's projections of the states", "program": "our DFT code", "known_error": "In our tests on 61 crystals, our DFT code and VASP agreed within 0.05 eV on a centre and 1 point on a share nine times in ten, but another choice of orbitals often changes a share by 10 to 60% of itself, and typically moves a centre by 0.1 eV, or by 0.3 for an early metal's d and 0.7 for a metal's p."}, "notes": ["Our DFT code projects the states on free atoms' orbitals, made orthogonal by Löwdin's method, and our own script averages over energy, so counts and shares are approximate.", "A shell's centre is the mean energy of the middle 80% of its filled states, over all its element's atoms, and its marks are the means around their 10% and 90% points. Its count includes its share of the bonds, so a formally empty shell has one too.", "Energies are from the Fermi level, and states are counted down to −17 eV. A shell may have gaps between its marks, so its centre is a mean and needn't be a level. Weight in a distant band can pull a mark far out, and the centre too.", "Densities of states are of both spins, and are converged to about 5%, except beside narrow peaks and in dips. Those at the Fermi level are averaged over about 0.1 eV, so beside a steep edge they take in its tail.", "The rest of the states lies in shells that aren't named, such as most elements' outer s, or in no orbital, as between the atoms. Most metals' empty p shells aren't projected on, so their neighbours' counts and shares take in part of that weight.", "The remaining notes are on the crystal's structure and ground state.", "r²SCAN puts the magnetic metals Cr, Fe and Co too low in energy beside many of their compounds, so one that has been made can seem unstable, most of all where that element is among its competing phases.", "r²SCAN can give a metal moments that are too large, or that the real one lacks, and can choose the wrong order.", "r²SCAN's large moments on Cr made several metals' volumes over 5% too large in our tests."], "values": {"filled_shells": {"Mo 4d": {"electrons_per_atom": 5.2, "centre_eV": -2.85, "lower_mark_eV": -4.5, "upper_mark_eV": -1.1}, "Cr 3d": {"electrons_per_atom": 5.0, "centre_eV": -2.34, "lower_mark_eV": -4.1, "upper_mark_eV": -1.0}}, "states_at_the_fermi_level_per_eV_per_atom": 0.29, "mean_states_per_eV_per_atom_in_ranges_from_the_fermi_level": {"−1.5 to 0 eV": 0.86, "−0.3 to 0 eV": 0.37, "0 to 0.3 eV": 0.3, "0 to 1.5 eV": 1.16}, "shares_at_the_fermi_level_percent": {"Cr 3d": 49, "Mo 4d": 30, "the rest": 21}, "states_at_the_fermi_level_per_eV_per_atom_of_its_element": {"Mo 4d": 0.23, "Cr 3d": 0.23}}, "structure": {"cell": {"a": 6.013, "b": 8.513, "c": 4.253}, "sites": [["Mo", "2a", 0, 0, 0], ["Mo", "4j", 0, 0.2545, 0.5], ["Cr", "2b", 0.5, 0, 0], ["Cr", "4e", 0.25, 0.25, 0], ["Cr", "4h", 0.2496, 0, 0.5]], "relaxed_in": "r²SCAN", "starting_structure": "a calculated one from the Alexandria database"}, "ground_state": {"method": "r²SCAN", "program": "our DFT code", "energy_above_hull_meV_per_atom": 152, "magnetic_order": "ferrimagnetic"}, "notes_on_the_results": {"notes": ["Within 1.5 eV of the Fermi level the density of states, per eV and atom and averaged over about 0.1 eV, is highest (2.34) at +1.00 eV. Within 1.5 eV of the Fermi level it is lowest (0.29) at the Fermi level."]}, "run_times": {"this_property": ["Our DFT code, r²SCAN single point with density of states (8 atoms, 392 k-points, 3,136-point k-mesh for the density of states, spin-polarised): 55 s on 16 vCPUs (AMD EPYC)."]}}